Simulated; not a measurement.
{"formula": "Nb2W3Mo3", "space_group": "Immm", "property": "electric field gradients and quadrupole couplings", "method": {"name": "r²SCAN", "program": "dft", "known_error": "In our tests on 74 crystals, 83 quadrupole couplings of various elements lay typically 10% from the measured ones, and within 25% four times in five, though small ones can be far off."}, "notes": ["The gradients are for atoms at rest. Vzz is the tensor's principal value of largest size. A coupling is the size of eQVzz/h, for the isotope's tabulated quadrupole moment Q (Stone, IAEA, INDC(NDS)-0833, 2021). A site's number counts its element's sites in the structure's order.", "Spin–orbit coupling is left out, which can move the gradients at and beside W. In our tests it moved some heavy elements' by next to nothing, and Bi's in Bi₂Se₃ by over half.", "We haven't compared a gradient at W1 and W2 with measurement, so the known error doesn't cover it."], "caution": "Some of these results are doubtful; see the notes after them.", "values": {"sites": {"Nb": {"Vzz_1e21_V_per_m2": 2.14, "asymmetry": 0.04, "Vzz_axis": "along c", "isotope": "93Nb", "quadrupole_coupling_size_MHz": 16.5, "highest_NQR_line_MHz": 2.76}, "W1": {"Vzz_1e21_V_per_m2": 6.69, "asymmetry": 0.91}, "W2": {"Vzz_1e21_V_per_m2": 1.6, "asymmetry": 0.9}, "Mo1": {"Vzz_1e21_V_per_m2": 2.37, "asymmetry": 0.79, "isotope": "95Mo", "quadrupole_coupling_size_MHz": 1.26, "highest_NQR_line_MHz": 0.346}, "Mo2": {"Vzz_1e21_V_per_m2": -1.01, "asymmetry": 0.55, "isotope": "95Mo", "quadrupole_coupling_size_MHz": 0.54, "highest_NQR_line_MHz": 0.154}}}, "structure": {"cell": {"a": 4.513, "b": 4.503, "c": 12.806}, "sites": [["Nb", "4i", 0, 0, 0.2497], ["W", "2a", 0, 0, 0], ["W", "4j", 0.5, 0, 0.3784], ["Mo", "2c", 0.5, 0.5, 0], ["Mo", "4j", 0.5, 0, 0.123]], "relaxed_in": "r²SCAN", "starting_structure": "a calculated one from the Alexandria database"}, "ground_state": {"method": "r²SCAN", "program": "dft", "energy_above_hull_meV_per_atom": 28, "magnetic_order": "none"}, "notes_on_the_results": {"notes": ["By Löwdin's projections, Nb's d orbitals hold 4.32 electrons, and dxy + dx²−y² − (dxz + dyz)/2 − dz² is +0.02, with z along the axis of Vzz. These counts move charge from anions to cations, so they compare only between sites with like neighbours, and to about 0.03 electron. A positive imbalance makes Vzz more positive, but uneven p orbitals, which aren't counted, often outweigh it.", "At W1, W2, Mo1 and Mo2, a coarser mesh of k-points may change the gradient by up to a quarter, or by 0.04 × 10²¹ V/m² where it is small.", "Where the asymmetry is near 1, Vzz's sign and axis say little."]}, "run_times": {"this_property": ["r²SCAN single point with electric field gradients, 2 runs (8 atoms): 11 s (1,536 k-points) and 18 s (3,087 k-points) on 16 vCPUs (AMD EPYC).", "r²SCAN single point (8 atoms, 720 k-points): 29 s on 16 vCPUs (AMD EPYC).", "Together these used 15 vCPU-minutes."]}}